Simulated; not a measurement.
{"formula": "Bi3SbTe6", "space_group": "P2_1/m", "property": "band gap under pressure", "method": {"name": "r²SCAN+rVV10, from cells of slightly less and more volume with the shape and atoms relaxed, at 0 K", "program": "dft", "known_error": "In our tests of r²SCAN on nine mostly stiff crystals without moments, the gap's dE/d ln V was on average 1.0 eV from the measured one and its dE/dP 7 meV per GPa, though a soft crystal's error per GPa can be many times that."}, "notes": ["Its molecules, chains or layers are only weakly bound to one another, so the modulus, and any slope per GPa, is rough.", "The remaining notes are on the crystal's structure and ground state.", "The ground state's band edges weren't searched for again with spin–orbit coupling, so its gap with that may be too wide. The ground state's two gaps alone don't show whether spin–orbit coupling has inverted the bands.", "Without spin–orbit coupling, the gap in r²SCAN+rVV10 of a compound of Pb, Bi or Po can be far wider than the real one, as it is in PbTe and Bi₂Te₃.", "With spin–orbit coupling a gap in r²SCAN+rVV10 is usually too narrow, unless the bands are inverted, so it needn't be nearer the real one than the gap without."], "caution": "Some of these results are doubtful; see the notes after them.", "structure": {"cell": {"a": 13.019, "b": 4.34, "c": 13.323, "beta": 109.01}, "sites": [["Bi", "2e", 0.0502, 0.25, 0.3321], ["Bi", "2e", 0.424, 0.25, 0.8574], ["Bi", "2e", 0.6513, 0.25, 0.5651], ["Sb", "2e", 0.816, 0.25, 0.0295], ["Te", "2e", 0.0264, 0.25, 0.8834], ["Te", "2e", 0.2411, 0.25, 0.2613], ["Te", "2e", 0.388, 0.25, 0.0692], ["Te", "2e", 0.4337, 0.25, 0.6124], ["Te", "2e", 0.7548, 0.25, 0.2152], ["Te", "2e", 0.8688, 0.25, 0.5078]], "relaxed_in": "r²SCAN+rVV10", "starting_structure": "a calculated one from the Alexandria database"}, "values": {"gap_slope_with_pressure_meV_per_GPa": 25.2, "gap_slope_with_log_volume_eV": -0.65, "least_direct_gap_slope_with_log_volume_eV": -0.19, "hydrostatic_bulk_modulus_GPa": 25.6}, "ground_state": {"method": "r²SCAN+rVV10", "program": "dft", "energy_above_hull_meV_per_atom": 43, "band_gap_eV": 0.75, "band_gap_with_spin_orbit_eV": 0.4, "magnetic_order": "none"}, "notes_on_the_results": {"notes": ["With 2% less and more volume (steps of 0.02 in ln V), and the shape and atoms relaxed, the pressure changes by +0.55 and −0.47 GPa, which is a bulk modulus of 25.6 GPa. Each 1% of volume changes a by 0.25%, b by 0.22% and c by 0.51%, and the angles too.", "The r²SCAN+rVV10 gap changes by +13 meV when squeezed and by −13 meV when stretched, so dE/d ln V is −0.65 eV and dE/dP is 25.2 meV per GPa.", "The least direct gap changes by +5 meV when squeezed and by −3 meV when stretched, so its dE/d ln V is −0.19 eV and its dE/dP is 7.4 meV per GPa.", "A slope of under 1 eV in the volume is within the method's error, so even its sign is unsure.", "Spin–orbit coupling may invert the bands, and these values, which leave it out, could then be far off."]}, "run_times": {"this_property": ["r²SCAN+rVV10 relaxation in a fixed cell, 7 runs (20 atoms, 56 k-points): from 45 s (5 steps) to 1.8 min (4 steps) on 16 vCPUs (AMD EPYC), summing to 8.1 min.", "r²SCAN+rVV10 single point with band energies, 3 runs (20 atoms, 36 k-points, bands at 54 k-points): 24 to 78 s each on 16 vCPUs (AMD EPYC), summing to 2.1 min.", "Together these used 2.7 vCPU-hours."]}}